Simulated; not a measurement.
{"formula": "Na2Ti2Sb2O", "space_group": "I4/mmm", "property": "magnetic ground state among collinear orders", "method": {"name": "r²SCAN", "program": "dft", "known_error": "On metals with no moment on V to Ni or in an f shell in our tests, it told rightly whether a magnet has a net moment or is an antiferromagnet in 4 of 7, gave moments to 7 of 18 that have no magnetic order, and made weak magnets' moments several times too large. Its competing phases and elements may have used any of our builds. Put on one zero, their energies agreed within 0.13 meV per atom in nine of ten, but about one magnetic run in fifty ended in another state."}, "notes": ["The moments are spins alone, and a site's is that within a sphere whose radius is about 0.4 of its atom's shortest bond.", "The values with spin–orbit coupling rest on a further run, with no atom moved and the spins started along c. All the others leave it out.", "r²SCAN can give a metal moments that are too large, or that the real one lacks, and can choose the wrong order."], "caution": "Some of these results are doubtful; see the notes after them.", "values": {"magnetic_order": "antiferromagnetic", "kind_of_order_is_decided_in_this_method": null, "net_moment_μB_per_formula_unit": 0.0, "site_moments_μB": {"Ti": [0.57, -0.57, 0.43, -0.43], "Sb": [0.03, -0.03]}, "with_spin_orbit": {"sizes_of_spin_moments_μB": {"Ti": {"from": 0.44, "to": 0.57}}}, "without_it_on_the_same_k_points": {"sizes_of_spin_moments_μB": {"Ti": {"from": 0.43, "to": 0.57}}}, "list_of_orders_from_another_structure_or_filling": [{"order": "an order that has the ground state's share of opposed spins among its nearest pairs (spins opposed in half of the Ti–Ti pairs at 2.95 Å, half at 4.17 Å and half at 8.25 Å)", "energy_meV_per_magnetic_atom": -18.3}, {"order": "spins opposed in none of the Ti–Ti pairs at 2.95 Å, none at 4.17 Å and all at 8.25 Å", "energy_meV_per_magnetic_atom": -1.3}, {"order": "parallel spins", "energy_meV_per_magnetic_atom": 0}, {"order": "spins opposed in all of the Ti–Ti pairs at 2.95 Å, none at 4.17 Å and none at 8.25 Å (0.2 μB on Ti)", "energy_meV_per_magnetic_atom": 10.5}, {"order": "spins opposed in half of the Ti–Ti pairs at 2.95 Å, all at 4.17 Å and none at 8.25 Å (0.4 μB on Ti)", "energy_meV_per_magnetic_atom": 32}]}, "structure": {"cell": {"a": 4.163, "c": 16.538}, "sites": [["Na", "4e", 0, 0, 0.1811], ["Ti", "4c", 0, 0.5, 0], ["Sb", "4e", 0, 0, 0.3786], ["O", "2a", 0, 0, 0]], "relaxed_in": "r²SCAN", "starting_structure": "a measured one from the Crystallography Open Database"}, "ground_state": {"method": "r²SCAN", "program": "dft", "energy_above_hull_meV_per_atom": 0}, "notes_on_the_results": {"notes": ["By their coarse meshes of k-points, the list's energies can be several meV off.", "The runs in the list of orders may have had another structure, spin state or filling of the orbitals than the ground state, so their energies needn't measure the coupling of its spins.", "Spins are opposed in half of the Ti–Ti pairs at 2.94 Å and in half at 4.16 Å. The spins form (101) layers 2.0 Å apart, two up and two down. The pairs that O bridges at over 140° are Ti–O–Ti at 4.16 Å (180°), half opposed.", "This is the lowest state found from nine collinear starts and from another calculation's result. The list's distances and energies, per Ti, are from rougher runs with fewer k-points, on the structure relaxed from parallel spins. With the two compared states relaxed and with the full k-points, this state lies 28 meV per Ti below parallel spins. The two may differ in their structure, moments or orbitals as well as their order, so that needn't be a coupling of the spins, and the lead may be smaller. The list leaves out further states.", "In its magnetic order, a distortion strains the crystal by up to 0.9% and shifts atoms by up to 0.06 Å, which is averaged out in the structure that is given. Before that averaging, half of Ti has 2 O at 2.05 and 2.08 Å and half has 2 O at 2.10 Å.", "The ground state's bands, in r²SCAN, touch or overlap only slightly, and that functional can close a real gap.", "The search for the ground state also went on from the structure and moments of another calculation of this crystal, which had ended lower than its usual starts, and whose times aren't counted here. That calculation began from its own structure, in space group I4/mmm, which may have been a measured one."]}}